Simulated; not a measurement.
{"material": "Pm-3m ScPt₃(111) on P6/mmm ZrB₂(0001)", "family": "joints between two conductors", "design": {"substrate": "ZrB2", "film": "ScPt3", "fit": 1}, "method": "One abrupt interface between two stoichiometric slabs in vacuum, at 0 K, with the film strained to the substrate. Indices are on the axes of each space group's standard setting. Each crystal was relaxed beforehand in r²SCAN+rVV10 in VASP. The learned potential PET-MAD ranked its faces and endings, and with D3 chose the arrangement, and but for magnetic metals and some other magnets set the film's thinning and inner displacements and each slab's far face, which DFT holds as they are. r²SCAN+rVV10 in our DFT code (PAW, 480 eV, dipole correction) relaxed up to 6 Å on each side of the interface, and the same atoms of each slab alone, for up to three pairs of endings. The values are those of the pair with the highest work of separation less the cost of its two cuts, which is the potential's less what the bare slabs gain in DFT.", "check_against_measurements": {"summary": "The works were compared with published values for 30 pairs. The 6 pairs of solid elements, whose values rest on estimated surface energies, were 0.27 J/m² off (root mean square), but the 24 of a metal on a carbide, nitride or boride, mostly measured as liquid drops and then raised by 28% (the median by which the solid metals' calculated surface energies exceed their liquids' measured surface tensions), were 1.3 J/m² too high on average, and their differences hardly beat predicting none (1.15 against 1.26 J/m²). The work functions of 41 faces, nearly all of elements, were 0.31 eV off, and 0.11 eV too low on average. Works between other compounds, and the distance, are unchecked. About a fifth of the library was added after this comparison: most of its magnets, ordered alloys and semimetals, every crystal of over 24 atoms, and those with Pr, Nd or a noble gas.", "properties": {"work of separation": {"bar": "missed, with an error in a change of 1.18 J/m², against a bar of 0.45 and 1.44 for predicting no change", "least_change_taken_as_resolved": "1.45 J/m²"}, "contact potential": {"bar": "missed, with an error in a change of 0.41 eV, against a bar of 0.30 and 0.82 for predicting no change", "least_change_taken_as_resolved": "0.45 eV"}}}, "warnings": ["Nothing tests how far the two crystals would react in time, or whether this interface could be grown. Other faces, endings or oxygen contents can give very different values."], "substrate": {"formula": "ZrB2", "space_group": "P6/mmm", "lattice_lengths_A": [3.165, 3.165, 3.547], "face": "(0001)", "cells_in_the_ending": 1, "outer_planes_before_relaxing": "B₂, Zr at 1.8 Å", "on_the_relaxed_bare_face": "each element's outermost atom lies at a depth of 0.0 Å for B and 1.6 Å for Zr", "bare_work_function_eV": 6.17}, "film": {"formula": "ScPt3", "space_group": "Pm-3m", "lattice_lengths_A": [3.973, 3.973, 3.973], "face": "(111)", "cells_in_the_ending": 1, "outer_planes_before_relaxing": "ScPt₃, ScPt₃ at 2.3 Å", "on_the_relaxed_bare_face": "each element's outermost atom lies at a depth of 0.0 Å for Sc and 0.1 Å for Pt", "note": "The lattice lengths are the unstrained crystal's, and the bare levels the strained film's.", "bare_work_function_eV": 4.98}, "fit": "1 cell of ScPt₃(111) on 3 of ZrB₂(0001), with [1-10] along [1-100], in 26.0 Å² and 60 atoms; the film is strained by −2.5% and −2.5% in the plane and +2.0% along its normal", "values": {"work_of_separation_J_per_m2": 5.3, "shortest_distance_across_A": 2.23, "contact_potential_eV": -1.19}, "standard_errors": {}, "definitions": {"work_of_separation_J_per_m2": "The energy to part the interface into two relaxed slabs, with the film still strained.", "shortest_distance_across_A": "The shortest distance between an atom of the substrate and one of the film.", "contact_potential_eV": "The film's work function less the substrate's, on the bare faces that join."}, "search": ["the learned potential PET-MAD, with D3's dispersion, relaxed 32 placings of 2 pairs of endings, and has a work of separation of 4.71 J/m² for this one", "ZrB₂ ends, before relaxing and in one cell of its face, in B₂, Zr at 1.8 Å", "ScPt₃ ends, before relaxing and in one cell of its face, in ScPt₃, ScPt₃ at 2.3 Å"], "other_endings": ["in the same DFT with ZrB₂ ending in Zr, B₂ at 1.8 Å, which ranks 0.27 J/m² behind: contact potential +0.26 eV and work of separation 5.03 J/m², with a bare work function of 4.72 eV for ZrB₂ and Pt–Zr nearest across (its joined cell's furthest atom, of Sc, moved 0.31 Å)"], "bonding": "shortest distance across 2.23 Å (Pt–B, the film's atom first); contacts within 1.17 times their covalent radii and 0.7 Å of both atoms' shortest: Pt–B 23.1 per nm² at 2.23 Å, Sc–B 23.1 per nm² at 2.61–2.62 Å", "structure": {"cell_A": [[0.0, 5.481, 0.0], [-4.747, -2.741, 0.0], [0.0, 0.0, 40.32]], "symbols": "Zr B B Zr B B Zr B B Zr B B Zr B B Zr B B Zr B B Zr B B Zr B B Zr B B Zr B B Zr B B Sc Pt Pt Pt Sc Pt Pt Pt Sc Pt Pt Pt Sc Pt Pt Pt Sc Pt Pt Pt Sc Pt Pt Pt", "substrate_atoms": 36, "positions_from_the_learned_potential_A": [[-3.17, 0.0, 7.14], [-3.17, 1.82, 8.85], [-1.58, 0.91, 8.85], [-3.17, -0.0, 10.66], [-3.16, 1.83, 12.41], [-1.58, 0.91, 12.41], [-3.16, -0.0, 14.19], [-3.16, 1.83, 15.95], [-1.58, 0.92, 15.95], [-3.16, 0.0, 17.68], [-3.17, 1.83, 19.45], [-1.58, 0.91, 19.45], [-0.0, 0.0, 7.14], [-0.0, 1.82, 8.85], [-3.17, 3.65, 8.85], [-0.0, 5.48, 10.66], [0.0, 1.83, 12.41], [-3.16, -1.83, 12.41], [0.0, 0.0, 14.19], [-0.0, 1.83, 15.95], [-3.16, 3.65, 15.95], [-4.75, -2.74, 17.68], [-4.74, -0.92, 19.45], [-3.17, -1.83, 19.45], [-1.59, 2.74, 7.14], [-1.58, 4.56, 8.85], [-0.0, 3.65, 8.85], [-1.58, 2.74, 10.66], [-1.58, 4.57, 12.41], [0.0, 3.65, 12.41], [-1.58, 2.74, 14.19], [-1.58, 4.56, 15.95], [-0.0, 3.65, 15.95], [-1.58, 2.74, 17.75], [-1.58, -0.9, 19.45], [-4.74, 0.92, 19.45], [-3.17, 0.0, 33.17], [-0.78, 1.35, 33.11], [-0.78, 4.13, 33.11], [-3.19, 2.74, 33.11], [-0.0, -0.0, 30.83], [-2.38, -1.37, 30.78], [-2.38, 1.37, 30.79], [-4.75, 0.0, 30.78], [-1.58, 2.74, 28.47], [-3.96, 1.37, 28.47], [-3.96, -1.37, 28.47], [-1.58, 0.0, 28.47], [-3.17, 0.0, 26.13], [-0.79, 1.37, 26.13], [-0.79, 4.11, 26.13], [-3.17, 2.74, 26.13], [-4.75, 2.74, 23.85], [-2.37, 4.1, 23.8], [-2.37, 1.38, 23.79], [-0.01, 2.74, 23.8], [-1.58, 2.74, 21.32], [-3.94, 1.35, 21.5], [-3.94, -1.35, 21.5], [-1.61, -0.0, 21.5]], "relaxed_positions_A": [[-3.17, 0.0, 7.14], [-3.17, 1.82, 8.85], [-1.58, 0.91, 8.85], [-3.17, -0.0, 10.66], [-3.16, 1.83, 12.41], [-1.58, 0.91, 12.41], [-3.16, 0.0, 14.19], [-3.16, 1.83, 15.95], [-1.58, 0.92, 15.95], [-3.16, 0.0, 17.7], [-3.18, 1.83, 19.46], [-1.58, 0.9, 19.46], [-0.0, 0.0, 7.14], [-0.0, 1.82, 8.85], [-3.17, 3.65, 8.85], [-0.0, 5.48, 10.66], [0.0, 1.83, 12.41], [-3.16, -1.83, 12.41], [0.0, 0.0, 14.19], [-0.0, 1.83, 15.95], [-3.16, 3.65, 15.95], [-4.75, -2.74, 17.68], [-4.74, -0.93, 19.45], [-3.18, -1.83, 19.45], [-1.59, 2.74, 7.14], [-1.58, 4.56, 8.85], [-0.0, 3.65, 8.85], [-1.58, 2.74, 10.66], [-1.58, 4.57, 12.41], [0.0, 3.65, 12.41], [-1.58, 2.74, 14.19], [-1.58, 4.56, 15.95], [-0.0, 3.65, 15.95], [-1.58, 2.74, 17.76], [-1.57, -0.9, 19.46], [-4.74, 0.93, 19.46], [-3.17, -0.01, 33.16], [-0.79, 1.34, 33.1], [-0.79, 4.12, 33.1], [-3.19, 2.73, 33.1], [-0.0, -0.01, 30.82], [-2.38, -1.38, 30.77], [-2.38, 1.36, 30.77], [-4.75, -0.01, 30.77], [-1.59, 2.73, 28.46], [-3.96, 1.36, 28.46], [-3.96, -1.38, 28.46], [-1.59, -0.01, 28.46], [-3.17, -0.01, 26.12], [-0.8, 1.36, 26.12], [-0.8, 4.1, 26.12], [-3.17, 2.73, 26.12], [-4.75, 2.74, 23.82], [-2.37, 4.1, 23.78], [-2.37, 1.37, 23.78], [-0.01, 2.74, 23.78], [-1.58, 2.74, 21.32], [-3.94, 1.35, 21.5], [-3.94, -1.35, 21.49], [-1.61, 0.0, 21.5]], "largest_force_eV_per_A": 0.028}, "run_times": ["structure search with the learned potential PET-MAD and D3 (60 atoms): 103 s on 16 vCPUs (Intel Xeon).", "r²SCAN+rVV10 relaxation of a slab in our DFT code, 5 runs (24 to 60 atoms): 24 to 182 s each on 16 vCPUs (AMD EPYC, Intel Xeon).", "r²SCAN+rVV10 single point of a slab in our DFT code, 5 runs (24 to 60 atoms): 36 to 293 s each on 16 vCPUs (AMD EPYC, Intel Xeon)."]}